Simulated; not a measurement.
{"formula": "CuZn", "space_group": "Pm-3m", "property": "optical response and colour of a metal", "method": {"name": "r²SCAN", "program": "dft", "known_error": "In our tests on 21 metals, its reflectance near 633 nm missed the measured one by 4 percentage points in the median, but by 19 to 28 in copper, TiN and AuAl₂, and in an earlier test by 38 in VN."}, "notes": ["The spectrum is that of independent particles, without local fields or spin–orbit coupling. The free electrons' damping isn't calculated, but taken as 0.1 eV. The transitions between bands are smeared by 0.1 eV, and their lifetimes, which would smooth peaks and dips, are left out.", "A reflectance is a flat surface's at normal incidence, and the colour is that of its mirror reflection in daylight. They and ε are means over polarisations. The film is free-standing and has that mean ε, and the sunlight is AM1.5G. The sphere is far smaller than the wavelength, and a value for a range is a mean over photon energy. The dip is the lowest clear local minimum from 390 to 750 nm, and its place is only rough.", "r²SCAN puts the filled d bands of Cu too high, so any transitions from them begin too low, in a true metal by some tenths of an eV.", "The lowest plasmon is taken as the first energy at which ε₁ rises through zero with an ε₂ under 2, or under 5 if that zero is sharp. The strongest peak of energy loss can lie far higher."], "caution": "The crystal's structure or ground state is in some doubt; see the notes after the results.", "values": {"unscreened_plasma_energy_of_free_electrons_eV": 9.88, "lowest_plasmon_eV": 2.49, "interband_onset_eV": 2.48, "width_of_clear_window_above_plasmon_eV": 0.0, "reflectance_percent": {"450 nm": 37, "550 nm": 92, "633 nm": 96, "650 nm": 96}, "permittivity_at_633_nm": {"ε1": -15, "ε2": 1.3}, "dip_in_reflectance": {"wavelength_nm": 490, "reflectance_percent": 14}, "interband_ε2": {"0.5 eV": 0.12, "0.75 eV": 0.05, "1 eV": 0.03, "1.25 eV": 0.02, "1.5 eV": 0.02, "2 eV": 0.02, "3 eV": 13, "5 eV": 5.0}, "plasmonic_quality_−ε1/ε2_at_633_nm": 12, "colour_CIELAB": {"L*": 93, "a*": -1, "b*": 48, "C*": 48}, "sunlight_absorbed_by_an_opaque_piece_percent": 16, "daylight_through_a_10_nm_film_percent": 71, "absorption_of_a_small_sphere_in_water_um2_per_um3": {"400 to 700 nm": 27, "700 to 1350 nm": 0.4}, "mean_interband_ε2_from_800_to_2500_nm": 0.04}, "structure": {"cell": {"a": 2.919}, "sites": [["Cu", "1a", 0, 0, 0], ["Zn", "1b", 0.5, 0.5, 0.5]], "relaxed_in": "r²SCAN", "starting_structure": "a measured one from the Crystallography Open Database"}, "ground_state": {"method": "r²SCAN", "program": "dft", "energy_above_hull_meV_per_atom": 2, "magnetic_order": "none"}, "notes_on_the_results": {"notes": ["With the transitions between bands, the lowest plasmon lies at 2.49 eV, where the mean ε₁ rises through zero and ε₂, with the free electrons' part, is 1.8.", "Up to 8 eV, the mean ε₂ of the transitions between bands has a local peak of 13 at 3.2 eV. It first reaches 1 at 2.48 eV. It is over 1 at the plasmon, so no clear window, in which it would stay under 1, opens there.", "Between 0.5 and 5 eV, a small sphere of it in water absorbs with its most prominent peak at 2.38 eV, where its cross-section for each volume is 276 μm² per μm³ and ε is −3.6 + 0.91i. The sphere's plasmon needs ε₁ near −3.5 and a small ε₂.", "The remaining notes are on the crystal's structure and ground state.", "Learned potentials relaxed some other structures of this formula and put them higher, and DFT didn't calculate them, so one may still be lower."]}, "run_times": {"this_property": ["r²SCAN single point with independent-particle optics (2 atoms, 2,916 k-points, 9 empty bands): 22 s on 4 vCPUs (Intel Xeon)."]}}